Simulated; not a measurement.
{"formula": "NiAu2F8", "space_group": "C2", "property": "one free layer's structure and bands, and the energy to peel it off the crystal", "method": {"name": "r²SCAN+U+rVV10 (U = 2.4 eV on Ni), with HSE06 for the gap that is marked so", "program": "dft", "known_error": "Layers with moments or a Hubbard U are all but untested against measurement, and in our tests of r²SCAN+rVV10 on others its exfoliation energies lay within the wide scatter of measurements for three crystals and 35% under the one measurement for a fourth, the gaps of 11 monolayers were on average a fifth narrower than tunnelling spectra give on a substrate (which itself narrows them), and the ionisation energies of three dichalcogenides were within 0.15 eV of the usual values on a substrate, so that with the narrow gaps their affinities came out 0.4 to 0.6 eV too large, while wide-gap BN's ionisation energy was 1.5 eV too small. Those tests were all without HSE06."}, "notes": ["The gap is called direct or indirect in the zone of the layer's magnetic cell.", "The layer's gap and levels depend on the Hubbard U, and on the program: in our tests on three such layers, two programs' gaps differed by 0.03 to 0.5 eV.", "The layer's other figures leave out spin–orbit coupling.", "The free layer keeps the order of spins that it has within the crystal, and no other was tried.", "The shortest contact between the crystal's layers is F–F.", "The layer was relaxed with about 14 Å of vacuum between its images, keeping its symmetry, and wasn't tested for distortions or unstable vibrations. Its cell is converged to about 0.3% by its stress, with any steps made between relaxations in fixed cells.", "The space group and the ground state are the bulk crystal's, as are the sizes of the errors in the later notes, though their warnings about the method hold for the layer too.", "The remaining notes are on the crystal's structure and ground state.", "In our tests on five chlorides and bromides, the gap in r²SCAN with a U was up to 1.5 eV too narrow. We have tested no fluoride, whose gap may be several eV too narrow.", "With spin–orbit coupling a gap in r²SCAN+U+rVV10 is usually too narrow, so it needn't be nearer the real one than the gap without.", "r²SCAN+U+rVV10 can choose the wrong magnetic order, or give one to a crystal that really has none."], "caution": "Some of these results are doubtful; see the notes after them.", "structure": {"free_layer": {"layer_group_in_its_standard_setting": "c211", "cell": {"a": 5.312, "b": 11.177, "gamma": 90.0}, "columns": ["element", "x", "y", "height_Å", "moment_within_its_sphere_μB"], "atoms": [["Ni", 0.0527, 0.0, 0.0, 1.75], ["Ni", 0.5527, 0.5, 0.0, -1.75], ["Au", 0.4954, 0.8059, -1.185, 0.0], ["Au", 0.9954, 0.3059, -1.185, 0.0], ["Au", 0.4954, 0.1941, 1.185, 0.0], ["Au", 0.9954, 0.6941, 1.185, 0.0], ["F", 0.1954, 0.7156, -1.409, 0.01], ["F", 0.6954, 0.2156, -1.409, -0.01], ["F", 0.312, 0.9536, -1.355, 0.03], ["F", 0.812, 0.4536, -1.355, -0.03], ["F", 0.3051, 0.4041, -1.063, -0.01], ["F", 0.8051, 0.9041, -1.063, 0.01], ["F", 0.1618, 0.1527, -1.015, 0.02], ["F", 0.6618, 0.6527, -1.015, -0.02], ["F", 0.1618, 0.8473, 1.015, 0.02], ["F", 0.6618, 0.3473, 1.015, -0.02], ["F", 0.3051, 0.5959, 1.063, -0.01], ["F", 0.8051, 0.0959, 1.063, 0.01], ["F", 0.312, 0.0464, 1.355, 0.03], ["F", 0.812, 0.5464, 1.355, -0.03], ["F", 0.1954, 0.2844, 1.409, 0.01], ["F", 0.6954, 0.7844, 1.409, -0.01]], "relaxed_in": "r²SCAN+U+rVV10 (U = 2.4 eV on Ni)"}, "bulk_crystal": {"cell": {"a": 11.191, "b": 5.324, "c": 5.1, "beta": 92.6}, "sites": [["Ni", "2a", 0, 0, 0], ["Au", "4c", 0.1894, 0.4461, 0.7652], ["F", "4c", 0.0408, 0.2647, 0.7454], ["F", "4c", 0.0924, 0.7566, 0.7872], ["F", "4c", 0.1559, 0.1103, 0.2077], ["F", "4c", 0.221, 0.6434, 0.2714]], "relaxed_in": "r²SCAN+U+rVV10 (U = 2.4 eV on Ni)", "starting_structure": "a calculated one from the Alexandria database"}}, "values": {"exfoliation_energy_meV_per_Å2": 21.4, "exfoliation_energy_meV_per_atom": 58, "layer_band_gap_eV": 2.54, "layer_gap_is_direct": null, "layer_least_direct_gap_eV": 2.61, "layer_least_direct_gap_at": "S", "layer_band_gap_hse06_eV": 4.09, "layer_band_gap_with_spin_orbit_eV": 2.44, "layer_ionisation_energy_eV": 8.46, "layer_electron_affinity_eV": 5.92, "layer_magnetic_order": "antiferromagnetic", "layer_thickness_between_outermost_nuclei_Å": 2.82, "layer_strain_when_freed_percent": {"least": -0.2, "greatest": -0.1}, "layer_spacing_in_the_crystal_Å": 5.1, "shortest_contact_between_layers_Å": 2.63}, "ground_state": {"method": "r²SCAN+U+rVV10", "program": "dft", "energy_above_hull_meV_per_atom": 48, "magnetic_order": "antiferromagnetic"}, "notes_on_the_results": {"notes": ["The layer's gap comes out indirect, with its valence top at Γ and its conduction bottom at S, but by under 0.1 eV, too little for the method to settle.", "In HSE06, by the DFT code, at the same positions and without spin–orbit coupling, the layer's gap is 4.09 eV. The crystal's gap in HSE06 is 3.91 eV.", "In the DFT code's r²SCAN+U+rVV10, the layer's gap is 2.44 eV with spin–orbit coupling and 2.54 eV without. The run with the coupling was started with the spins along the layer's normal.", "The cell given is the layer's magnetic one, with 2 times the area of its chemical cell.", "The remaining notes are on the crystal's structure and ground state.", "The crystal lies 48 meV per atom above another structure of this formula, a measured one (COD 1510404) in space group P2_1/c."]}, "run_times": {"this_property": ["r²SCAN+U+rVV10 single point, 10 runs (22 atoms, spin-polarised): from 10 s (10 k-points, cell with vacuum) to 27 s (60 k-points) on 16 vCPUs (AMD EPYC), summing to 3.2 min.", "r²SCAN+U+rVV10 relaxation in a fixed cell, 4 runs (22 atoms, 10 k-points, spin-polarised, cell with vacuum): from 20 s (4 steps) to 35 s (5 steps) on 16 vCPUs (AMD EPYC), summing to 1.9 min.", "r²SCAN+U+rVV10 single point with band energies, 5 runs (22 atoms, spin-polarised, cell with vacuum): from 24 s (6 k-points, bands at 13 k-points) to 64 s (10 k-points, bands at 46 k-points) on 16 vCPUs (AMD EPYC), summing to 3.8 min.", "HSE06 single point with band energies (22 atoms, 8 k-points, bands at 3 k-points, spin-polarised, cell with vacuum): 64 s on 32 vCPUs (AMD EPYC).", "HSE06 single point with band energies (22 atoms, 24 k-points, bands at 1 k-point, spin-polarised): 53 s on 16 vCPUs (AMD EPYC).", "r²SCAN+U+rVV10+SOC single point with band energies (22 atoms, 6 k-points, bands at 13 k-points, cell with vacuum): 65 s on 16 vCPUs (AMD EPYC).", "Together these used 3.5 vCPU-hours."]}}